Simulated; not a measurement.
{"material": "amorphous SiO₂/largely crystalline HfO₂ with an oxide layer of 75% W and 25% Yb", "family": "dipole layers between amorphous silica and largely crystalline hafnia", "design": {"dopant": "W", "codopant": "Yb", "share": 25}, "added_cations_1e14_per_cm2": {"W": 5.44, "Yb": 1.81}, "method": "Learned potentials made this structure. NEP89 quenched the two films, and PET-MAD relaxed them, and then, with every mass set to 25 u, melted the middle of the stack at 5000 K, held it at 3200 K for 4.5 ps, cooled it to 1400 K in 9 ps and then to 100 K, and relaxed it. r²SCAN in VASP at 420 eV (PAW, Γ point, dipole correction) then relaxed it for up to 12 steps, towards 0.12 eV/Å. Atoms tagged 0 stayed where the potentials put them, and those tagged 2 moved as one body. A threshold shift is the vacuum step of a blank, which is the same stack with a layer of HfO₂, less this stack's. The learned potential is poor for open 4f shells, so it melted Lu in place of Yb, and only the DFT relaxation tells the two apart. There Yb is trivalent, with its 4f electrons held in the core, so their levels are left out of the gap. Our DFT code has no PAW file of Eu, Gd or Yb with 4f in the core, so VASP calculated these cells. The undoped ones are our DFT code's.", "check_against_measurements": "This method missed its check: for six elements, differences between mean shifts were 0.32 V off, where 0.25 was allowed and predicting no change gives 0.44. That supports a large change's direction, and not its size. The other quantities are unchecked. No measured shift was compared for W. No measured shift was compared for Yb.", "limits": "There is no silicon channel, gate metal or fixed charge, and the layer was put at the interface by hand. The potentials have no explicit long-range electrostatics. PET-MAD's energies favour large dipoles more than r²SCAN's do, so it probably exaggerates differences between layers. The slab's free faces can set its gap. The melt's height is fixed by an assumed volume for each oxide, which the added thickness mostly repeats.", "note": "This is one small glass. Its step scatters from glass to glass by 0.6 to 1.2 V, depending on the layer, so only the mean of many is a prediction. A state's shares are of its weight inside VASP's PAW spheres, and another division would give other shares.", "zero_of_the_shifts": "The blank only adds HfO₂ to HfO₂, which should shift nothing, yet its vacuum step lies 0.26 ± 0.05 V from that of the stack with no layer, for an unknown cause. So the zero of these shifts is unsure by about that much, and those from the blank were mostly more negative than the measured ones. This layer's mean shift is negative from the blank and positive from the stack with no layer, so the calculation doesn't show which way it moves a threshold.", "threshold_shift_of_all_cells_V": {"mean": -0.183, "standard_error": 0.09, "cells": 126, "mean_from_the_stack_with_no_layer": 0.083}, "r2SCAN": {"vacuum_step_hafnia_less_silica_eV": -1.186, "slab_gap_eV": 3.016, "highest_filled_state_shares": {"O": 0.93, "Si": 0.0, "Hf": 0.07, "Yb": 0.0, "W": 0.0}, "lowest_empty_state_shares": {"O": 0.2, "Si": 0.01, "Hf": 0.03, "Yb": 0.02, "W": 0.74}, "threshold_shift_V": 0.412, "largest_force_left_eV_per_angstrom": 0.099, "dopants": {"W": {"effective_coordination_number": 4.35, "oxygen_bond_angstrom": 1.837, "share_of_its_oxygens_on_Si": 0.12, "share_of_its_oxygens_on_Hf": 0.5}, "Yb": {"effective_coordination_number": 4.77, "oxygen_bond_angstrom": 2.172, "share_of_its_oxygens_on_Si": 0.3, "share_of_its_oxygens_on_Hf": 0.1}}, "Si_O_Si_bridges": 45, "oxygens_on_one_Si": 6, "O_O_bonds": 0}, "structure_from_the_learned_potentials": {"cell_angstrom": [10.5, 10.5, 30.0], "elements": "O O O O O O Si O O O O Si O Si O O O O O O Si Si O O O Si O O Si Si O O Si O O O Si Si O O O Si O Si O Si O O O O O Si Si Si O O Si Si O Si O Si O Si O O O Si O O O Si O O O Hf O O O Hf Hf Hf O O O Hf Hf O O O O O O O O O O O Hf O O Hf O Hf O Hf O O Hf Hf O O Hf O O Hf Hf Hf O O O O O Hf Hf Hf O O O O O O Hf O O O Hf Hf O O Hf Hf O O O Yb Yb O O W W W O O O O O O W O O O O O O O O W W O O O O", "tags": "10001101011011010100010001101011110100110100101110011000110110110010001012112222121121221212222111111221211221212112211222212111121221121112221211111111111111111111111111111", "positions_angstrom": [[2.42, 8.364, 11.717], [0.661, 9.747, 7.996], [6.392, 0.08, 5.732], [7.056, 6.276, 7.621], [9.027, 1.444, 11.853], [6.552, 4.507, 9.481], [3.548, 4.322, 8.243], [2.865, 1.39, 14.573], [1.014, 5.761, 5.374], [2.674, 8.267, 9.22], [8.797, 9.853, 14.457], [2.032, 4.522, 5.672], [2.529, 4.757, 11.858], [6.433, 9.372, 9.82], [0.21, 8.219, 5.878], [8.618, 2.066, 9.284], [8.786, 9.761, 6.721], [3.515, 5.334, 9.442], [6.623, 9.384, 8.146], [3.448, 2.837, 8.891], [7.683, 5.137, 8.552], [3.607, 8.182, 10.58], [4.848, 4.446, 7.274], [6.923, 8.059, 5.796], [3.56, 4.6, 5.021], [10.294, 6.328, 9.414], [4.96, 4.315, 11.535], [0.083, 6.417, 7.785], [1.849, 9.689, 9.053], [8.781, 2.547, 7.746], [7.164, 8.147, 10.667], [10.26, 0.011, 16.571], [9.544, 8.526, 13.807], [4.889, 10.187, 13.774], [0.452, 0.403, 5.618], [0.543, 5.941, 12.898], [10.4, 6.648, 6.175], [6.131, 1.59, 6.299], [0.583, 5.16, 10.222], [8.456, 7.616, 13.007], [1.228, 3.154, 5.224], [0.902, 4.84, 11.801], [7.602, 1.926, 6.858], [0.953, 1.858, 6.185], [0.097, 7.678, 10.295], [5.069, 4.354, 5.667], [8.732, 5.917, 9.526], [4.278, 6.824, 11.159], [7.066, 2.861, 11.321], [2.431, 1.623, 6.794], [10.278, 2.245, 7.239], [9.613, 2.529, 12.937], [7.919, 1.626, 10.685], [3.51, 1.493, 7.986], [5.62, 2.829, 5.347], [5.017, 1.381, 7.452], [7.214, 7.264, 12.049], [6.5, 4.346, 11.097], [8.871, 6.285, 5.688], [3.785, 5.279, 11.031], [1.079, 10.068, 10.428], [7.275, 6.494, 6.03], [7.171, 5.65, 11.812], [0.858, 8.728, 11.316], [2.263, 4.556, 7.284], [8.531, 4.134, 7.614], [7.037, 0.286, 10.389], [10.399, 9.663, 6.551], [6.222, 5.468, 5.275], [3.064, 0.186, 8.796], [0.055, 9.056, 12.648], [7.186, 9.444, 6.611], [7.182, 4.382, 20.55], [3.982, 10.214, 24.967], [3.137, 8.886, 18.739], [3.471, 5.161, 19.595], [9.219, 2.567, 22.966], [7.479, 7.774, 24.922], [7.484, 10.216, 24.97], [5.73, 3.815, 24.55], [5.916, 2.948, 20.945], [7.481, 1.156, 23.444], [5.969, 4.878, 15.293], [7.574, 6.95, 21.24], [3.98, 2.521, 24.917], [4.71, 8.064, 17.739], [3.985, 6.401, 23.444], [9.232, 0.037, 23.156], [9.561, 3.168, 19.908], [3.979, 4.964, 24.975], [0.004, 6.268, 21.29], [2.225, 2.561, 22.964], [0.485, 4.96, 24.979], [9.227, 7.815, 22.964], [5.734, 0.038, 23.152], [9.076, 6.9, 19.12], [6.926, 3.358, 17.362], [2.097, 6.524, 19.503], [1.173, 9.953, 18.286], [8.671, 9.777, 20.436], [5.642, 8.61, 15.978], [5.734, 9.066, 24.542], [5.727, 2.564, 22.961], [0.281, 3.012, 18.152], [7.48, 4.965, 24.979], [9.183, 1.186, 20.443], [10.394, 7.775, 14.941], [0.475, 2.518, 24.92], [9.229, 3.815, 24.554], [2.326, 2.261, 20.827], [5.733, 5.285, 23.16], [4.099, 1.262, 21.33], [7.482, 6.404, 23.449], [4.018, 6.52, 21.324], [3.984, 3.757, 20.928], [2.235, 9.063, 24.542], [0.485, 6.398, 23.447], [9.418, 8.054, 20.806], [2.539, 0.806, 19.366], [2.241, 7.81, 22.957], [7.474, 2.522, 24.922], [3.989, 7.771, 24.915], [9.233, 5.288, 23.167], [2.45, 7.986, 20.752], [3.981, 1.152, 23.442], [9.04, 5.08, 20.249], [3.048, 4.746, 14.939], [8.59, 6.237, 16.309], [5.837, 9.041, 19.186], [0.49, 7.769, 24.914], [4.148, 9.101, 21.078], [2.233, 5.283, 23.157], [9.232, 9.067, 24.547], [9.881, 4.882, 18.283], [7.752, 1.056, 18.558], [0.483, 10.21, 24.973], [4.396, 0.085, 19.634], [5.69, 7.678, 20.76], [0.901, 5.812, 16.522], [2.23, 0.035, 23.153], [0.48, 1.15, 23.447], [2.231, 3.814, 24.55], [3.297, 7.923, 14.362], [5.734, 7.813, 22.957], [8.564, 3.375, 13.821], [8.006, 4.227, 15.637], [1.6, 6.549, 14.566], [0.189, 8.252, 17.657], [0.547, 1.342, 21.363], [4.952, 8.572, 14.296], [10.009, 6.597, 17.33], [3.175, 1.43, 16.232], [4.671, 2.651, 16.203], [5.949, 7.654, 13.055], [4.028, 4.355, 17.885], [9.508, 2.61, 16.465], [4.149, 6.504, 16.569], [10.283, 1.521, 14.099], [9.253, 0.896, 15.497], [2.417, 10.308, 16.729], [1.8, 3.646, 19.472], [5.074, 6.602, 19.092], [0.238, 3.405, 12.182], [7.408, 1.088, 15.938], [5.454, 1.922, 19.242], [4.866, 9.194, 10.296], [1.891, 2.496, 16.916], [4.373, 4.713, 16.097], [6.457, 1.652, 17.542], [4.858, 0.463, 17.373], [0.775, 8.97, 20.246], [7.375, 1.537, 21.322], [0.024, 1.084, 18.775]]}, "structure_after_r2SCAN": {"cell_angstrom": [10.5, 10.5, 30.0], "elements": "O O O O O O Si O O O O Si O Si O O O O O O Si Si O O O Si O O Si Si O O Si O O O Si Si O O O Si O Si O Si O O O O O Si Si Si O O Si Si O Si O Si O Si O O O Si O O O Si O O O Hf O O O Hf Hf Hf O O O Hf Hf O O O O O O O O O O O Hf O O Hf O Hf O Hf O O Hf Hf O O Hf O O Hf Hf Hf O O O O O Hf Hf Hf O O O O O O Hf O O O Hf Hf O O Hf Hf O O O Yb Yb O O W W W O O O O O O W O O O O O O O O W W O O O O", "tags": "10001101011011010100010001101011110100110100101110011000110110110010001012112222121121221212222111111221211221212112211222212111121221121112221211111111111111111111111111111", "positions_angstrom": [[2.474, 8.328, 11.675], [0.661, 9.747, 7.996], [6.392, 0.08, 5.732], [7.056, 6.276, 7.621], [9.064, 1.332, 11.783], [6.562, 4.441, 9.446], [3.548, 4.322, 8.243], [2.826, 1.088, 14.43], [1.014, 5.761, 5.374], [2.694, 8.25, 9.182], [8.785, 9.609, 14.359], [2.032, 4.522, 5.672], [2.552, 4.717, 11.806], [6.459, 9.314, 9.802], [0.21, 8.219, 5.878], [8.62, 2.034, 9.268], [8.786, 9.761, 6.721], [3.539, 5.347, 9.428], [6.623, 9.384, 8.146], [3.448, 2.837, 8.891], [7.683, 5.137, 8.552], [3.642, 8.14, 10.536], [4.848, 4.446, 7.274], [6.923, 8.059, 5.796], [3.56, 4.6, 5.021], [10.31, 6.282, 9.406], [4.978, 4.266, 11.508], [0.083, 6.417, 7.785], [1.86, 9.675, 9.043], [8.781, 2.547, 7.746], [7.196, 8.064, 10.599], [10.263, -0.22, 16.442], [9.618, 8.317, 13.749], [4.969, 10.029, 13.831], [0.452, 0.403, 5.618], [0.538, 5.786, 12.856], [10.4, 6.648, 6.175], [6.131, 1.59, 6.299], [0.578, 5.068, 10.172], [8.593, 7.439, 12.852], [1.228, 3.154, 5.224], [0.924, 4.718, 11.738], [7.602, 1.926, 6.858], [0.953, 1.858, 6.185], [0.152, 7.611, 10.295], [5.069, 4.354, 5.667], [8.737, 5.908, 9.527], [4.316, 6.793, 11.147], [7.066, 2.766, 11.301], [2.431, 1.623, 6.794], [10.278, 2.245, 7.239], [9.7, 2.378, 12.864], [7.932, 1.55, 10.654], [3.51, 1.493, 7.986], [5.62, 2.829, 5.347], [5.017, 1.381, 7.452], [7.308, 7.141, 11.951], [6.514, 4.248, 11.059], [8.871, 6.285, 5.688], [3.82, 5.252, 11.014], [1.087, 10.025, 10.426], [7.275, 6.494, 6.03], [7.232, 5.532, 11.745], [0.909, 8.674, 11.305], [2.263, 4.556, 7.284], [8.531, 4.134, 7.614], [7.056, 0.214, 10.384], [10.399, 9.663, 6.551], [6.222, 5.468, 5.275], [3.064, 0.186, 8.796], [0.154, 8.946, 12.672], [7.186, 9.444, 6.611], [7.132, 4.033, 20.364], [3.941, 9.849, 24.75], [3.09, 8.559, 18.587], [3.409, 4.807, 19.433], [9.177, 2.202, 22.749], [7.437, 7.409, 24.705], [7.443, 9.852, 24.753], [5.688, 3.45, 24.333], [5.886, 2.598, 20.758], [7.44, 0.792, 23.228], [5.947, 4.583, 15.145], [7.542, 6.591, 21.031], [3.939, 2.156, 24.7], [4.642, 7.699, 17.59], [3.943, 6.036, 23.227], [9.19, -0.328, 22.939], [9.51, 2.882, 19.731], [3.938, 4.599, 24.758], [-0.051, 5.938, 21.083], [2.183, 2.196, 22.748], [0.443, 4.596, 24.763], [9.185, 7.45, 22.747], [5.692, -0.327, 22.936], [9.029, 6.624, 18.938], [6.871, 3.103, 17.263], [2.063, 6.191, 19.297], [1.15, 9.676, 18.13], [8.686, 9.476, 20.208], [5.683, 8.261, 15.917], [5.693, 8.701, 24.325], [5.686, 2.2, 22.745], [0.241, 2.73, 18.008], [7.438, 4.601, 24.762], [9.161, 0.899, 20.262], [10.439, 7.539, 14.89], [0.433, 2.154, 24.703], [9.187, 3.451, 24.337], [2.301, 1.913, 20.633], [5.692, 4.92, 22.943], [4.057, 0.898, 21.137], [7.44, 6.039, 23.233], [3.971, 6.164, 21.123], [3.964, 3.388, 20.727], [2.194, 8.698, 24.326], [0.444, 6.033, 23.23], [9.403, 7.758, 20.616], [2.53, 0.483, 19.169], [2.199, 7.445, 22.741], [7.433, 2.158, 24.706], [3.947, 7.407, 24.698], [9.192, 4.924, 22.951], [2.425, 7.646, 20.542], [3.94, 0.787, 23.225], [8.964, 4.796, 20.051], [3.006, 4.407, 14.768], [8.553, 5.998, 16.144], [5.785, 8.681, 19.011], [0.449, 7.404, 24.697], [4.124, 8.741, 20.898], [2.192, 4.918, 22.94], [9.191, 8.703, 24.331], [9.813, 4.594, 18.097], [7.736, 0.788, 18.372], [0.441, 9.845, 24.756], [4.372, -0.269, 19.458], [5.652, 7.314, 20.563], [0.899, 5.511, 16.392], [2.188, -0.33, 22.937], [0.439, 0.786, 23.23], [2.189, 3.45, 24.333], [3.352, 7.707, 14.238], [5.693, 7.449, 22.741], [8.658, 3.234, 13.741], [7.98, 3.969, 15.567], [1.667, 6.307, 14.504], [0.2, 7.973, 17.533], [0.52, 1.001, 21.166], [5.016, 8.362, 14.225], [9.994, 6.331, 17.169], [3.148, 1.09, 16.099], [4.66, 2.334, 16.053], [6.078, 7.519, 12.988], [3.975, 4.028, 17.727], [9.474, 2.369, 16.352], [4.051, 6.182, 16.399], [10.325, 1.318, 14.002], [9.243, 0.67, 15.362], [2.386, 9.952, 16.559], [1.753, 3.335, 19.339], [5.029, 6.248, 18.913], [0.327, 3.251, 12.108], [7.374, 0.885, 15.739], [5.416, 1.568, 19.075], [4.897, 9.144, 10.265], [1.864, 2.17, 16.799], [4.336, 4.379, 15.936], [6.409, 1.372, 17.368], [4.82, 0.134, 17.2], [0.759, 8.647, 20.098], [7.335, 1.19, 21.122], [0.013, 0.818, 18.625]]}, "run_times": ["melt and quench of 2 cells with the learned potential PET-MAD, 64 runs (173 atoms): 2,274 to 6,916 s each on 4 vCPUs (AMD EPYC, Intel Xeon).", "r²SCAN relaxation in VASP, 128 runs (173 atoms): 1,358 to 14,206 s each on 16 vCPUs (AMD EPYC, Intel Xeon).", "HSE06 single point in VASP, 4 runs (173 atoms): 2,264 to 3,886 s each on 16 vCPUs (AMD EPYC, Intel Xeon)."]}